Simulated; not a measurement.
{"formula": "LiTaO3", "space_group": "R3c", "property": "an insulator's quasiparticle gap, as photoemission measures it", "method": {"name": "G₀W₀, starting from the crystal as relaxed in r²SCAN", "program": "dft", "settings": {"start": "PBE"}, "as_run": ["G₀W₀ from PBE, by the DFT code, on the structure that r²SCAN relaxed in the DFT code, with the screening's full dependence on frequency and without spin–orbit coupling or phonons."], "by_quantity": ["band gap, least direct gap: G₀W₀ from PBE"], "in_general": "One step of many-body perturbation theory corrects a starting functional's band edges for screened exchange and correlation. Excitons, phonons and spin–orbit coupling, which usually lower absorption edges, are left out. Started from r²SCAN it averaged 0.1 eV above 24 simple solids' measured gaps, and started from HSE06 0.3, scattering by 0.2. From r²SCAN, shallow filled d levels left gaps too narrow, by 1.4 eV in CuCl and 0.5 in ZnO, probably partly because our basis is incomplete. The DFT code calculates the quasiparticle levels. Our own scripts extrapolate them in plane waves and k-points, interpolate the corrections onto the crystal's denser bands, and for heavy atoms may estimate spin–orbit coupling from its effect in r²SCAN.", "caveats": ["One step of GW depends on its start. From PBE it usually leaves gaps too narrow, most with shallow filled d levels, or where it more than doubles PBE's gap."]}, "notes": ["G₀W₀ from PBE, by the DFT code, on the structure that r²SCAN relaxed in the DFT code, with the screening's full dependence on frequency and without spin–orbit coupling or phonons."], "caution": "Some of these results are doubtful; see the notes after them.", "values": {"band_gap_by_G₀W₀_from_PBE_in_eV": 5.68, "least_direct_gap_by_G₀W₀_from_PBE_in_eV": 5.71, "excess_of_the_least_direct_gap_over_the_band_gap_by_G₀W₀_from_PBE_in_eV": 0.03}, "structure": {"cell": {"a": 5.136, "c": 13.8}, "sites": [["Li", "6a", 0, 0, 0], ["Ta", "6a", 0, 0, 0.2168], ["O", "18b", 0.0471, 0.3437, 0.2856]], "relaxed_in": "r²SCAN", "starting_structure": "a measured one from the Crystallography Open Database"}, "notes_on_the_results": {"notes": ["Band gap by G₀W₀: 5.68 eV, indirect, from a point near k = (0.01, 0.03, 0.47) to Γ. At their nearest, the two edges' k-points lie 0.22 Å⁻¹ apart. The least direct gap is 5.71 eV, at Γ. Here k is in the reciprocal axes of the conventional cell.", "In PBE, G₀W₀'s two edge states lie 3.92 eV apart. With bare exact exchange in place of PBE's exchange and correlation they would lie 14.6 eV apart, so screening takes back 8.9 eV. The quasiparticles' weights Z are 0.75 at the top and 0.80 at the bottom.", "Convergence: 64 k-points, with the screening and the empty bands cut off at 100 eV, give an unconverged 5.37 eV. Extrapolating the mesh, from 27 and 64 points, changes that by 0.00 eV. Extrapolating the basis, by runs with harder PAW files and cutoffs of up to 400 eV on a coarser mesh, and by a remainder that is fitted to higher cutoffs in small cells, changes it by +0.31 eV. An edge lies between the mesh's points, where the correction is interpolated. The numerical error is about ±0.06 eV, mostly from the basis.", "Spin–orbit coupling narrows r²SCAN's gap by 0.12 eV."], "on_the_method": {"caveats": ["An edge lies between the mesh's points, where the correction is interpolated. The numerical error is about ±0.06 eV, mostly from the basis."], "uncertainty_of_the_calculation": {"band gap": "0.06 eV"}}}, "run_times": {"this_calculation": ["G₀W₀@PBE quasiparticle energies with their ground state, 5 runs (10 atoms): from 15 s (4 k-points, 273 bands, 100 eV screening cutoff) to 9.7 min (4×4×4 k-mesh, 273 bands, 100 eV screening cutoff) on 4 vCPUs (Intel Xeon), summing to 14 min.", "G₀W₀@PBE quasiparticle energies with their ground state (10 atoms, 4 k-points, 1,957 bands, 400 eV screening cutoff): 3.9 min on 16 vCPUs (AMD EPYC).", "r²SCAN single point with band energies, 2 runs (10 atoms, 108 k-points): 4 s (bands at 5 k-points) and 7 s (bands at 3 k-points) on 4 vCPUs.", "r²SCAN+SOC single point with band energies (10 atoms, 108 k-points, with a search for the band edges over many further k-points): 12 s on 16 vCPUs (AMD EPYC).", "Together these used 2.1 vCPU-hours."]}}